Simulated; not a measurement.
{"formula": "Rb2Hg3Se4", "space_group": "Ibam", "property": "band gap under pressure", "method": {"name": "r²SCAN+rVV10, from cells of slightly less and more volume with the shape and atoms relaxed, at 0 K", "program": "dft", "known_error": "In our tests of r²SCAN on nine mostly stiff crystals without moments, the gap's dE/d ln V was on average 1.0 eV from the measured one and its dE/dP 7 meV per GPa, though a soft crystal's error per GPa can be many times that."}, "notes": ["The slopes leave out spin–orbit coupling, which can change them.", "The remaining notes are on the crystal's structure and ground state.", "The gap in r²SCAN+rVV10 is typically 20 to 30% too narrow, by our tests."], "caution": "Some of these results are doubtful; see the notes after them.", "values": {"gap_slope_with_pressure_meV_per_GPa": 37.1, "gap_slope_with_log_volume_eV": -0.94, "least_direct_gap_slope_with_log_volume_eV": -0.87, "hydrostatic_bulk_modulus_GPa": 25.4}, "structure": {"cell": {"a": 6.424, "b": 11.704, "c": 14.492}, "sites": [["Rb", "8j", 0.2294, 0.3804, 0], ["Hg", "4a", 0, 0, 0.25], ["Hg", "8g", 0, 0.3391, 0.25], ["Se", "16k", 0.2236, 0.1315, 0.133]], "relaxed_in": "r²SCAN+rVV10", "starting_structure": "a calculated one from the Materials Project"}, "ground_state": {"method": "r²SCAN+rVV10", "program": "dft", "energy_above_hull_meV_per_atom": 0, "band_gap_eV": 1.59, "band_gap_with_spin_orbit_eV": 1.57, "magnetic_order": "none"}, "notes_on_the_results": {"notes": ["With 2% less and more volume (steps of 0.02 in ln V), and the shape and atoms relaxed, the pressure changes by +0.54 and −0.48 GPa, which is a bulk modulus of 25.4 GPa. Each 1% of volume changes a by 0.42%, b by 0.24% and c by 0.34%.", "The r²SCAN+rVV10 gap changes by +19 meV when squeezed and by −19 meV when stretched, so dE/d ln V is −0.94 eV and dE/dP is 37.1 meV per GPa.", "The least direct gap changes by +18 meV when squeezed and by −17 meV when stretched, so its dE/d ln V is −0.87 eV and its dE/dP is 34.1 meV per GPa.", "A slope of under 1 eV in the volume is within the method's error, so even its sign is unsure."]}, "run_times": {"this_property": ["r²SCAN+rVV10 relaxation in a fixed cell, 6 runs (18 atoms, 80 k-points): from 16 s (1 step) to 33 s (4 steps) on 16 vCPUs (AMD EPYC), summing to 2.6 min.", "r²SCAN+rVV10 single point with band energies, 3 runs (18 atoms, 24 k-points, bands at 42 k-points): 12 to 17 s each on 16 vCPUs (AMD EPYC), summing to 45 s.", "Together these used 53 vCPU-minutes."]}}